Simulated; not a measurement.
{"formula": "BaAg2", "space_group": "P6/mmm", "property": "surface energy and work function", "of": {"face": "(0 0 0 1)", "termination": "half a plane of Ba, with 2 Ag at 2.18 Å beneath it as cut"}, "method": {"name": "r²SCAN on a slab", "program": "dft", "known_error": "In our r²SCAN tests, work functions were 0.2 eV too low on average and up to 0.7 (37 faces of 16 crystals), and five elements' mean surface energies within 21% of measurement; compounds' are untested."}, "notes": ["The surface stress is rough: in our test on one face of a metal, it went from 0.8 to 1.9 N/m with the mesh and the thickness.", "The cut leaves half of one plane on each side, and a face that ends in a whole plane can have very different values.", "The cut breaks 29.3 Ba–Ag (3.55 Å) bonds per nm², for the two new faces together.", "The slab is bare and stoichiometric. A learned potential (PET-OMat) chose its cut and starting positions, from which r²SCAN relaxed it. A reconstruction may have been missed, and no other thickness was tried."], "caution": "The crystal's structure or ground state is in some doubt; see the notes after the results.", "values": {"surface_energy_J_per_m2": 0.7, "work_function_eV": 1.97, "tensile_surface_stress_averaged_over_directions_N_per_m": 0.3, "outer_atoms_move_out_from_slab_middle_A": {"Ba": -0.3}}, "structure": {"cell": {"a": 4.859, "c": 4.363}, "sites": [["Ba", "1a", 0, 0, 0], ["Ag", "2d", "1/3", "2/3", 0.5]], "relaxed_in": "r²SCAN", "starting_structure": "a measured one from the Crystallography Open Database", "slab": {"atoms": 24, "thickness_A": 17.5, "surface_cell": {"a": 4.86, "b": 8.42, "gamma": 90.0}}}, "ground_state": {"method": "r²SCAN", "program": "dft", "energy_above_hull_meV_per_atom": 0, "magnetic_order": "none"}, "notes_on_the_results": {"notes": ["Another cut of this face gives 0.69 J/m², as the mean of its two sides.", "The remaining notes are on the crystal's structure and ground state.", "The crystal's relaxation moved far from the starting structure.", "Its volume ends 6% larger than in the measured structure from which it began, which is beyond the usual error.", "The crystal's relaxation began in space group Imma with 6 atoms in the primitive cell, and ended within 0.03 Å of the higher symmetry of space group P6/mmm."]}, "run_times": {"this_property": ["The learned potential PET-OMat, first guess at the structure, which DFT may not use (3 atoms): 8 s on 4 vCPUs (AMD EPYC).", "The learned potential PET-OMat, screening and relaxations of candidate slabs, 3 runs (at most 112 atoms): from 22 s (1 face) to 75 s (12 faces) on 16 vCPUs (Intel Xeon), summing to 2.0 min.", "r²SCAN relaxation in a fixed cell, 4 runs (cell with vacuum): from 12 s (12 atoms, 64 k-points, 4 steps) to 39 s (24 atoms, 40 k-points, 4 steps) on 16 vCPUs (AMD EPYC), summing to 97 s.", "r²SCAN single point, 4 runs: from 16 s (6 atoms, 1,260 k-points) to 41 s (24 atoms, 84 k-points, cell with vacuum) on 16 vCPUs (AMD EPYC), summing to 1.7 min.", "r²SCAN single point, 4 runs: from 11 s (3 atoms, 2,160 k-points) to 87 s (3 atoms, 3,168 k-points) on 4 vCPUs (AMD EPYC), summing to 2.6 min.", "Together these used 97 vCPU-minutes.", "These runs were for 4 cuts of its faces together."]}}